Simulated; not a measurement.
{"formula": "CaGa2Al2", "space_group": "I4/mmm", "property": "relaxed structure and formation energy", "method": {"name": "r²SCAN", "program": "dft", "known_error": "On alloys and other crystals with few anions or none in our tests, it missed measured formation enthalpies by 0.05 eV per atom and volumes by 1.5% on average."}, "notes": ["A learned potential took the relaxation's first steps, and DFT finished it. No distortion of lower symmetry was looked for, except any that an order of spins or orbitals brings, so the crystal may be unstable against one.", "The hull is built from a list of measured and predicted phases of these elements, in the same method. Most of those were relaxed by a learned potential and then loosely by DFT, which in a few left the potential's cell as it was.", "The states at the Fermi level are averaged over about 0.1 eV.", "The formation energy is relative to fcc Ca, α-Ga and fcc Al.", "Our list of phases has no other structure of this formula, so none was compared."], "structure": {"cell": {"a": 4.234, "c": 10.99}, "sites": [["Ca", "2a", 0, 0, 0], ["Ga", "4e", 0, 0, 0.3876], ["Al", "4d", 0, 0.5, 0.25]], "relaxed_in": "r²SCAN", "before_relaxation": {"source": "a measured one from the Crystallography Open Database", "space_group": "I4/mmm", "cell": {"a": 4.278, "c": 11.015}, "sites": [["Ca", "2a", 0, 0, 0], ["Ga", "4e", 0, 0, 0.3877], ["Al", "4d", 0, 0.5, 0.25]]}}, "values": {"formation_energy_eV_per_atom": -0.405, "energy_above_hull_meV_per_atom": 0, "cohesive_energy_eV_per_atom": 3.39, "band_gap_eV": 0.0, "states_at_fermi_level_per_eV_per_atom": 0.31, "unenhanced_sommerfeld_coefficient_mJ_per_K2_per_mol_of_atoms": 0.73, "density_g_per_cm3": 3.94, "volume_Å3_per_atom": 19.7, "magnetic_order": "none", "dimensions_of_bonding": 3, "is_polar": false, "nearest_neighbours_Å": {"Ga–Ga": 2.47, "Ga–Al": 2.6, "Ca–Ga": 3.24}, "neighbours": {"Ca": "8 Ga at 3.24 Å and 8 Al at 3.47 Å", "Ga": "1 Ga at 2.47 Å, 4 Al at 2.60 Å and 4 Ca at 3.24 Å", "Al": "4 Ga at 2.60 Å, 4 Al at 2.99 Å and 4 Ca at 3.47 Å [distorted cuboctahedron]"}, "lowest_mixture_of_other_formulas": [{"formula": "CaGa2Al", "space_group": "Pnma", "share_of_atoms": 0.8, "formation_energy_eV_per_atom": -0.462, "structure_is_from": "Alexandria"}, {"formula": "Al", "share_of_atoms": 0.2}], "energy_above_that_mixture_meV_per_atom": -36}, "measured": ["Measured at an unlisted temperature: a = 4.278 Å and c = 11.015 Å (Pani and Fornasini, Zeitschrift für Kristallographie 198, 295, 1992; COD 8104451). The relaxed volume is 2.3% smaller. In the measured cell, the relaxed fractional coordinates put every atom within 0.01 Å of its measured place.", "Measured: volume 20.16 Å³/atom (diffraction)."], "notes_on_the_results": {"notes": ["The relaxed crystal is itself among the listed phases, one from the Materials Project, and the Materials Project or the COD lists a sample in its space group.", "No moments survive from a start with parallel spins."]}, "run_times": {"relaxation_and_ground_state": ["r²SCAN single point, 4 runs (5 atoms): from 4 s (400 k-points, light settings) to 13 s (128 k-points, spin-polarised) on 4 vCPUs (Intel Xeon), summing to 36 s.", "r²SCAN relaxation (5 atoms, 400 k-points, 4 steps): 16 s on 4 vCPUs (Intel Xeon).", "r²SCAN single point with band energies (5 atoms, 512 k-points, bands at 187 k-points): 11 s on 4 vCPUs (Intel Xeon).", "Together these used 4.2 vCPU-minutes."]}}